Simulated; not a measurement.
{"formula": "CaMnNiAs2", "space_group": "I-4m2", "property": "magnetic moments under pressure", "method": {"name": "r²SCAN, from cells of slightly less and more volume with the shape and atoms relaxed, at 0 K", "program": "dft", "known_error": "In our tests of r²SCAN on three strongly magnetic metals, the net moment's fall with pressure was within 12% of the measured one in two of them, but three times too small in YFe₂, and in 29 crystals whose d ln m/d ln V was 1 or more, another meta-GGA found no magnetic order in half, and typically differed by a factor of two in the rest."}, "notes": ["The remaining notes are on the crystal's structure and ground state.", "r²SCAN can give a metal moments that are too large, or that the real one lacks, and can choose the wrong order."], "caution": "Some of these results are doubtful; see the notes after them.", "structure": {"cell": {"a": 3.98, "c": 11.41}, "sites": [["Ca", "2a", 0, 0, 0], ["Mn", "2c", 0, 0.5, 0.25], ["Ni", "2d", 0, 0.5, 0.75], ["As", "4e", 0, 0, 0.3711]], "relaxed_in": "r²SCAN", "starting_structure": "a calculated one from the Alexandria database"}, "values": {"log_moment_slope_with_log_volume": null, "hydrostatic_bulk_modulus_GPa": 50.0}, "ground_state": {"method": "r²SCAN", "program": "dft", "energy_above_hull_meV_per_atom": 100, "magnetic_order": "ferromagnetic", "kind_of_order_is_decided_in_this_method": false}, "notes_on_the_results": {"notes": ["With 2% less and more volume (steps of 0.02 in ln V), and the shape and atoms relaxed, in the same magnetic order, the pressure changes by +1.11 and −0.89 GPa, which is a bulk modulus of 50.0 GPa. Each 1% of volume changes a by 0.01% and c by 0.98%.", "The integral of the spin density's size, which is 0.87 μB per atom, changes by −0.72% when squeezed and by +1.35% when stretched. Those make no single slope, as where the spin state changes. The squeezed side alone gives a d ln m/d ln V of 0.36 and the stretched side 0.67, and neither counts as a result.", "The remaining notes are on the crystal's structure and ground state.", "The magnetic order is undecided, since the lowest states are too close to rank with confidence."]}, "run_times": {"this_property": ["r²SCAN relaxation in a fixed cell, 7 runs (5 atoms, 972 k-points, spin-polarised): from 13 s to 24 s (both of those: 2 steps) on 16 vCPUs, summing to 2.1 min."]}}